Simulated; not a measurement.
{"material": "P6₃/mmc Re(0001) on C2/c Cu₆Sn₅(100)", "family": "joints between two conductors", "design": {"substrate": "Cu6Sn5", "film": "Re", "fit": 1}, "method": "One abrupt interface between two stoichiometric slabs in vacuum, at 0 K, with the film strained to the substrate. Each crystal was relaxed beforehand in r²SCAN+rVV10 in VASP. The learned potential PET-MAD ranked its faces and endings, and with D3 chose the arrangement, and but for a ferromagnet set the film's thinning and inner displacements and each slab's far face, which DFT holds as they are. r²SCAN+rVV10 in our DFT code (PAW, 480 eV, dipole correction) relaxed up to 6 Å on each side of the interface, and the same atoms of each slab alone, for up to three pairs of endings. The values are those of the pair with the highest work of separation less what its two cuts cost in the potential.", "check_against_measurements": {"summary": "The works were compared with published values for 30 pairs. The 6 pairs of solid elements, whose values rest on estimated surface energies, were 0.27 J/m² off (root mean square), but the 24 of a metal on a carbide, nitride or boride, mostly measured as liquid drops and then raised by 28% (the median by which the solid metals' calculated surface energies exceed their liquids' measured surface tensions), were 1.3 J/m² too high on average, and their differences hardly beat predicting none (1.15 against 1.26 J/m²). The work functions of 41 faces, nearly all of elements, were 0.31 eV off, and 0.11 eV too low on average. Works between other compounds, and the distance, are unchecked. About a fifth of the library was added after this comparison: most of its magnets, ordered alloys and semimetals, every crystal of over 24 atoms, and those with Pr, Nd or a noble gas.", "properties": {"work of separation": {"bar": "missed, with an error in a change of 1.18 J/m², against a bar of 0.45 and 1.44 for predicting no change", "least_change_taken_as_resolved": "1.45 J/m²"}, "contact potential": {"bar": "missed, with an error in a change of 0.41 eV, against a bar of 0.30 and 0.82 for predicting no change", "least_change_taken_as_resolved": "0.45 eV"}}}, "known_limit": "Where a line on other endings gives only their values, their warnings weren't printed. Such an ending may have a field, charge in its bands, next to no gap or rearranged atoms, as about half of those in a test of junctions did.", "warnings": ["Nothing tests whether the two crystals would react, or whether this interface could be grown. Other faces, endings or oxygen contents can give very different values."], "substrate": {"formula": "Cu6Sn5", "space_group": "C2/c", "lattice_lengths_A": [10.944, 7.237, 9.824], "face": "(100)", "cells_in_the_ending": 1, "outer_planes_before_relaxing": "Cu₂Sn₂, Cu₂Sn₂ at 1.1 Å, Cu₂Sn₂ at 2.2 Å", "bare_work_function_eV": 4.58}, "film": {"formula": "Re", "space_group": "P6_3/mmc", "lattice_lengths_A": [2.751, 2.751, 4.448], "face": "(0001)", "cells_in_the_ending": 1, "outer_planes_before_relaxing": "Re, Re at 2.2 Å", "bare_work_function_eV": 5.14}, "fit": "11 cells of Re(0001) on 1 of Cu₆Sn₅(100), with [5-4-10] along [010], in 71.1 Å² and 132 atoms; the film is strained by +1.9% and −3.3% in the plane and +0.4% along its normal", "values": {"work_of_separation_J_per_m2": 2.95, "shortest_distance_across_A": 2.54, "contact_potential_eV": 0.56}, "standard_errors": {"work_of_separation_J_per_m2": 0.02, "contact_potential_eV": 0.03, "shortest_distance_across_A": 0.03}, "definitions": {"work_of_separation_J_per_m2": "The energy to part the interface into two relaxed slabs, with the film still strained.", "shortest_distance_across_A": "The shortest distance between an atom of the substrate and one of the film.", "contact_potential_eV": "The film's work function less the substrate's, on the bare faces that join.", "standard_errors": "Rough allowances for tied endings, a field in a slab or charge in r²SCAN's bands. They aren't statistical, and leave out the method's own error."}, "search": ["the learned potential PET-MAD, with D3's dispersion, relaxed 48 placings of 3 pairs of endings, and has a work of separation of 3.25 J/m² for this one", "Cu₆Sn₅ ends, before relaxing and in one cell of its face, in Cu₂Sn₂, Cu₂Sn₂ at 1.1 Å, Cu₂Sn₂ at 2.2 Å", "Re ends, before relaxing and in one cell of its face, in Re, Re at 2.2 Å"], "other_endings": ["in the same DFT with Cu₆Sn₅ ending in Cu₂Sn₂, Cu₄Sn₂ at 1.2 Å, Cu₂Sn₂ at 2.3 Å, which ranks 0.00 J/m² behind: contact potential +0.60 eV and work of separation 2.95 J/m²", "in the same DFT with Cu₆Sn₅ ending in Cu₂Sn₂, Cu₂Sn₂ at 1.2 Å, Cu₄Sn₂ at 2.3 Å, which ranks 0.04 J/m² behind: contact potential +0.50 eV and work of separation 2.90 J/m²", "another pair of endings ties with the first, in this ranking or in the potential's alone, so its values could have come first"], "bonding": "shortest distance across 2.54 Å (Re–Cu, the film's atom first); contacts within 1.17 times their covalent radii and 0.7 Å of both atoms' shortest: Re–Cu 16.9 per nm² at 2.54–3.00 Å, Re–Sn 16.9 per nm² at 2.71–3.17 Å", "structure": {"cell_A": [[7.237, 0.0, 0.0], [0.0, 9.824, 0.0], [0.0, 0.0, 43.2]], "symbols": "Sn Sn Cu Cu Cu Cu Cu Cu Sn Sn Cu Cu Sn Sn Cu Cu Sn Sn Sn Sn Cu Cu Sn Sn Cu Cu Cu Cu Cu Cu Sn Sn Cu Cu Sn Sn Cu Cu Sn Sn Sn Sn Cu Cu Sn Sn Cu Cu Cu Cu Cu Cu Sn Sn Cu Cu Sn Sn Cu Cu Sn Sn Sn Sn Cu Cu Re Re Re Re Re Re Re Re Re Re Re Re Re Re Re Re Re Re Re Re Re Re Re Re Re Re Re Re Re Re Re Re Re Re Re Re Re Re Re Re Re Re Re Re Re Re Re Re Re Re Re Re Re Re Re Re Re Re Re Re Re Re Re Re Re Re", "substrate_atoms": 66, "positions_from_the_learned_potential_A": [[6.24, 1.88, 7.57], [1.0, 6.79, 7.56], [7.11, 9.12, 7.89], [0.13, 4.21, 7.89], [3.48, 7.27, 8.84], [3.76, 2.36, 8.84], [2.39, 4.96, 8.84], [4.84, 0.04, 8.84], [4.96, 4.85, 8.66], [2.27, 9.76, 8.66], [0.14, 5.53, 9.95], [7.1, 0.61, 9.95], [1.25, 2.82, 9.83], [5.99, 7.73, 9.83], [3.61, 8.76, 10.87], [3.63, 3.85, 10.87], [2.43, 6.33, 11.13], [4.81, 1.42, 11.13], [1.15, 9.22, 11.85], [6.09, 4.31, 11.85], [7.22, 6.83, 12.1], [0.02, 1.91, 12.1], [2.45, 2.81, 13.01], [4.79, 7.72, 13.01], [3.44, 0.19, 13.08], [3.8, 5.11, 13.08], [0.0, 8.19, 14.18], [0.0, 3.28, 14.18], [6.06, 5.73, 14.18], [1.18, 0.82, 14.18], [1.44, 5.73, 14.18], [5.8, 0.82, 14.18], [3.8, 6.36, 15.28], [3.44, 1.45, 15.28], [4.79, 3.74, 15.35], [2.45, 8.66, 15.35], [7.21, 9.57, 16.27], [0.03, 4.66, 16.27], [6.11, 7.14, 16.49], [1.12, 2.23, 16.49], [4.74, 0.23, 17.28], [2.5, 5.14, 17.28], [3.65, 7.62, 17.5], [3.59, 2.71, 17.5], [6.01, 3.68, 18.39], [1.23, 8.53, 18.36], [7.01, 1.02, 18.38], [0.22, 5.91, 18.45], [3.58, 8.95, 19.74], [3.6, 4.07, 19.77], [2.47, 6.52, 19.67], [4.74, 1.73, 19.65], [5.04, 6.46, 19.54], [2.19, 1.5, 19.46], [0.23, 7.27, 20.49], [7.08, 2.31, 20.42], [1.14, 4.58, 20.78], [6.07, 9.5, 20.47], [4.22, 0.11, 22.27], [3.33, 5.33, 22.24], [2.53, 7.91, 22.07], [4.34, 2.84, 22.11], [1.34, 1.15, 22.3], [6.09, 6.11, 22.34], [7.2, 8.69, 22.52], [6.96, 3.4, 22.56], [3.8, 2.82, 35.64], [2.72, 3.99, 33.5], [3.81, 2.82, 31.23], [2.73, 3.99, 29.02], [3.79, 2.81, 26.73], [2.72, 3.97, 24.53], [5.77, 4.61, 35.64], [4.69, 5.78, 33.5], [5.78, 4.6, 31.23], [4.68, 5.78, 29.01], [5.78, 4.61, 26.77], [4.66, 5.75, 24.61], [1.17, 3.71, 35.64], [0.08, 4.88, 33.5], [1.17, 3.71, 31.23], [0.08, 4.88, 29.03], [1.18, 3.72, 26.8], [0.12, 4.89, 24.63], [5.11, 7.29, 35.64], [4.03, 8.46, 33.5], [5.12, 7.28, 31.23], [4.03, 8.48, 28.99], [5.1, 7.29, 26.78], [4.06, 8.45, 24.54], [0.51, 6.39, 35.64], [6.66, 7.56, 33.5], [0.52, 6.39, 31.23], [6.66, 7.57, 29.0], [0.53, 6.39, 26.81], [6.66, 7.53, 24.7], [3.14, 5.5, 35.64], [2.06, 6.67, 33.5], [3.15, 5.5, 31.23], [2.07, 6.67, 29.02], [3.14, 5.49, 26.73], [2.07, 6.63, 24.52], [4.46, 0.14, 35.64], [3.37, 1.31, 33.5], [4.46, 0.14, 31.23], [3.38, 1.31, 29.01], [4.47, 0.14, 26.65], [3.36, 1.34, 24.45], [7.09, 9.07, 35.64], [6.01, 0.42, 33.5], [7.09, 9.07, 31.23], [6.0, 0.41, 29.02], [7.09, 9.1, 26.73], [6.02, 0.4, 24.48], [2.48, 8.18, 35.64], [1.4, 9.35, 33.5], [2.49, 8.17, 31.23], [1.4, 9.34, 29.0], [2.5, 8.16, 26.72], [1.43, 9.32, 24.58], [6.43, 1.93, 35.64], [5.35, 3.1, 33.5], [6.44, 1.92, 31.23], [5.34, 3.1, 29.0], [6.42, 1.91, 26.79], [5.4, 3.08, 24.64], [1.83, 1.04, 35.64], [0.74, 2.2, 33.5], [1.83, 1.03, 31.23], [0.74, 2.2, 29.01], [1.86, 1.01, 26.76], [0.73, 2.24, 24.7]], "relaxed_positions_A": [[6.24, 1.88, 7.57], [1.0, 6.79, 7.56], [7.11, 9.12, 7.89], [0.13, 4.21, 7.89], [3.48, 7.27, 8.84], [3.76, 2.36, 8.84], [2.39, 4.96, 8.84], [4.84, 0.04, 8.84], [4.96, 4.85, 8.66], [2.27, 9.76, 8.66], [0.14, 5.53, 9.95], [7.1, 0.61, 9.95], [1.25, 2.82, 9.83], [5.99, 7.73, 9.83], [3.61, 8.76, 10.87], [3.63, 3.85, 10.87], [2.43, 6.33, 11.13], [4.81, 1.42, 11.13], [1.15, 9.22, 11.85], [6.09, 4.31, 11.85], [7.22, 6.83, 12.1], [0.02, 1.91, 12.1], [2.45, 2.81, 13.01], [4.79, 7.72, 13.01], [3.44, 0.19, 13.08], [3.8, 5.11, 13.08], [0.0, 8.19, 14.18], [0.0, 3.28, 14.18], [6.06, 5.73, 14.18], [1.18, 0.82, 14.18], [1.44, 5.73, 14.18], [5.8, 0.82, 14.18], [3.8, 6.36, 15.28], [3.44, 1.45, 15.28], [4.79, 3.74, 15.35], [2.45, 8.66, 15.35], [7.21, 9.57, 16.27], [0.03, 4.66, 16.27], [6.11, 7.14, 16.49], [1.12, 2.23, 16.49], [4.74, 0.23, 17.28], [2.5, 5.14, 17.28], [3.65, 7.62, 17.5], [3.59, 2.71, 17.5], [6.02, 3.68, 18.38], [1.23, 8.54, 18.36], [7.0, 1.02, 18.36], [0.21, 5.92, 18.44], [3.58, 8.94, 19.73], [3.6, 4.08, 19.76], [2.46, 6.53, 19.65], [4.77, 1.76, 19.63], [5.04, 6.51, 19.53], [2.2, 1.5, 19.41], [0.23, 7.29, 20.49], [7.13, 2.31, 20.4], [1.15, 4.6, 20.76], [6.06, 9.51, 20.46], [4.22, 0.08, 22.29], [3.35, 5.32, 22.22], [2.49, 7.91, 22.11], [4.37, 2.81, 22.13], [1.41, 1.15, 22.31], [6.12, 6.06, 22.36], [7.18, 8.72, 22.54], [7.0, 3.42, 22.54], [3.76, 2.79, 35.67], [2.68, 3.96, 33.53], [3.77, 2.79, 31.26], [2.7, 3.94, 29.09], [3.78, 2.8, 26.74], [2.71, 3.96, 24.57], [5.74, 4.58, 35.67], [4.66, 5.75, 33.53], [5.74, 4.58, 31.26], [4.67, 5.73, 29.09], [5.75, 4.6, 26.78], [4.65, 5.76, 24.63], [1.13, 3.69, 35.67], [0.05, 4.86, 33.53], [1.14, 3.68, 31.26], [0.06, 4.83, 29.09], [1.16, 3.7, 26.78], [0.09, 4.87, 24.67], [5.08, 7.26, 35.67], [4.0, 8.43, 33.53], [5.09, 7.25, 31.26], [4.0, 8.42, 29.08], [5.09, 7.28, 26.79], [4.03, 8.44, 24.59], [0.47, 6.37, 35.67], [6.63, 7.54, 33.53], [0.48, 6.36, 31.26], [6.64, 7.51, 29.08], [0.51, 6.39, 26.81], [6.64, 7.5, 24.71], [3.11, 5.47, 35.67], [2.02, 6.64, 33.53], [3.11, 5.47, 31.26], [2.04, 6.62, 29.09], [3.13, 5.46, 26.75], [2.06, 6.61, 24.6], [4.42, 0.12, 35.67], [3.34, 1.28, 33.53], [4.43, 0.11, 31.26], [3.35, 1.26, 29.08], [4.45, 0.12, 26.7], [3.37, 1.3, 24.54], [7.05, 9.05, 35.67], [5.97, 0.39, 33.53], [7.06, 9.04, 31.26], [5.98, 0.36, 29.08], [7.09, 9.08, 26.75], [5.99, 0.38, 24.58], [2.45, 8.15, 35.67], [1.37, 9.32, 33.53], [2.45, 8.15, 31.26], [1.37, 9.3, 29.07], [2.48, 8.14, 26.74], [1.41, 9.31, 24.64], [6.4, 1.9, 35.67], [5.31, 3.07, 33.53], [6.4, 1.9, 31.26], [5.32, 3.05, 29.08], [6.41, 1.91, 26.8], [5.39, 3.07, 24.65], [1.79, 1.01, 35.67], [0.71, 2.18, 33.53], [1.8, 1.0, 31.26], [0.72, 2.15, 29.07], [1.84, 1.0, 26.77], [0.71, 2.22, 24.71]], "largest_force_eV_per_A": 0.05}, "run_times": ["structure search with the learned potential PET-MAD and D3 (132 atoms): 221 s on 16 vCPUs (AMD EPYC).", "r²SCAN+rVV10 relaxation of a slab in our DFT code, 7 runs (66 to 132 atoms): 59 to 882 s each on 16 vCPUs (AMD EPYC, Intel Xeon).", "r²SCAN+rVV10 single point of a slab in our DFT code, 3 runs (132 atoms): 417 to 548 s each on 60 vCPUs (AMD EPYC).", "r²SCAN+rVV10 single point of a slab in our DFT code, 4 runs (66 atoms): 98 to 205 s each on 16 vCPUs (AMD EPYC)."]}